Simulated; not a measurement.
{"step": "RuCl3* → RuCl2* + Cl*", "face": "RuAl(110)", "about": "Part of a network of reactions for the thermal atomic layer deposition of RuAl on itself. The slab was cut from the crystal at rev-vdW-DF2's lattice (a = 2.993 Å), and is 6.3 Å thick, with its lowest 50% of atoms held and Al and Ru outermost. In rev-vdW-DF2 its surface energy is 42% above that of the lowest face that was tried, (100), at chemical potentials midway between those of the film's equilibria with its two neighbouring solids. In rev-vdW-DF2's tests of this slab with Cl, CO and an adatom, a finer k-mesh than the energies' moved an energy of adsorption by up to 0.007 eV (0.4%), a wider cell (where the site was the same) by 0.01 eV (0.6%), and more held layers by 0.05 eV (2.7%), where the percentages are of those energies' mean size. The clean slab has no moment in rev-vdW-DF2, but r²SCAN+rVV10 has a magnetic state that is 1 meV an atom lower, which isn't used.", "method": "Plane-wave PAW DFT in our DFT code. rev-vdW-DF2 made the structures and vibrations, from starts that learned potentials proposed, and r²SCAN+rVV10, optB88-vdW and RPBE are single points on those structures. optB88-vdW is close kin to rev-vdW-DF2, so their agreement shows little, and RPBE has no dispersion, so it binds large fragments too weakly. A star marks what is adsorbed. Each fragment is alone in its cell on a clean face, where a film that grows is crowded and rough. Energies are electronic, with no zero-point energy unless they say so. The slab is Al32Ru32, with its lowest 32 atoms held, in a cell of 1.01 nm² by 22.5 Å, with a dipole correction. Its k-mesh is 2×2 shifted for structures and 3×3 for energies, which are extrapolated from a Gaussian smearing of 0.2 eV. Each energy had a search for lower electronic states. rev-vdW-DF2's also tested for a magnet, and the other methods have spin only where it found one. Wavenumbers are with the slab held still, so by the reduced mass the stretch of a bond to one of its atoms is too low, by up to about half where that atom is much the lighter. Reactants and products are each at their lowest found, and apart, from runs that aren't among those timed here. Atoms count as bonded within 1.22 times the sum of their covalent radii plus 0.1 Å, and hollows of different stacking aren't told apart.", "search": "The learned potential PET-MAD began 18 scans and 40 guesses with the bonds half made, and refined the lowest, which it also tried at 24 other places. Another learned potential climbed from 32 copies of the lowest tops. DFT tried 4 of the lowest paths, and a lower one may exist. Moves between sites and conformers are taken to be faster than the step. One calculator jumped between all these structures, which is the likely cause of any warning on its trajectory's energy.", "known_errors": ["Against 15 barriers of small molecules on Ru, Rh, Ir and NiAl, derived from measurements (three are those of functionals that match molecular beams, one of them RPBE), the mean absolute error was 0.41 eV (46% of the mean size) in rev-vdW-DF2, 0.50 (55%) in r²SCAN+rVV10, 0.35 (39%) in optB88-vdW and 0.16 (18%) in RPBE. On average rev-vdW-DF2 put the 7 from the gas 0.56 eV (77%) too low, the 5 splittings on the surface 0.29 eV (31%) too low and the 3 recombinations 0.28 eV (22%) too high. In rev-vdW-DF2, 29 differences between them of over 0.2 eV (0.87 on average) were 58% off, and 86% had the right sign. So rev-vdW-DF2 missed our pass mark (0.2 eV and 25%, with differences under 50% off and 85% right in sign). RPBE met it. Trends between faces are barely tested. No measured case had a halogen, a precursor or a large ligand, or was on Mo or a silicide.", "In all 26 whole reactions that were checked against tabulated enthalpies (of metal halides, carbonyls and RuO₄), all four methods put the way from the gaseous precursor to the film too far uphill, by a mean 1.6 to 1.9 eV a molecule (47% to 57% of the mean size). Their spread doesn't show this error, and how it's shared among the steps is unknown.", "A random 162 steps were searched again on PET-MAD alone, about three times as hard and from another seed. In rev-vdW-DF2 its top was over 0.1 eV lower (about 14% of a typical barrier) in 24, and that much higher in 11. Only 10 of the lower ones were converged saddles that lead to the products, and those were at most 0.5 eV lower.", "As a test of the program alone, VASP made r²SCAN+rVV10 single points on the same structures for 1099 steps of smaller fragments without spin. Its barriers differed from our DFT code's by a mean 0.004 eV (0.6% of their mean size), and by at most 0.03."], "outcome": "The top is a saddle that was converged on DFT's forces, with a negative curvature along its mode. DFT relaxations from its two sides gave the structures before and after it. Those could stop at 0.05 eV/Å, so either may be a shelf and no true minimum.", "top_above_the_reactants_eV": {"rev-vdW-DF2": 0.12, "r²SCAN+rVV10": 0.17, "optB88-vdW": 0.1, "RPBE": 0.05, "range": "0.12 eV, 109% of their mean size (0.07 eV without RPBE)"}, "reaction_energy_eV": {"rev-vdW-DF2": -0.45, "r²SCAN+rVV10": -0.44, "optB88-vdW": -0.47, "RPBE": -0.59, "range": "0.15 eV, 31% of their mean size (0.03 eV without RPBE)", "signs": "agree"}, "rates": {"about": "By transition-state theory, at kT/h over the highest in free energy of the top and the two sides, with no tunnelling, diffusion or count of equivalent paths. Where two fragments meet, a constant is per site, and is to be multiplied by both coverages. The adsorbate's atoms vibrate harmonically on a rigid slab, with imaginary modes and those under 50 cm⁻¹ raised to that, which understates the entropy of what is loosely bound.", "°C": [200, 300, 400], "forward": {"rev-vdW-DF2_zero_point_change_to_the_top_eV": -0.01, "rev-vdW-DF2_prefactor_over_the_top_at_300_°C_per_s": "4.3e+12", "log10_rate_constant_per_s": {"rev-vdW-DF2": [11.4, 11.6, 11.8], "r²SCAN+rVV10": [10.9, 11.2, 11.4], "optB88-vdW": [11.6, 11.8, 11.9], "RPBE": [12.2, 12.3, 12.3], "range": [1.3, 1.1, 0.9], "range_without_RPBE": [0.7, 0.6, 0.5]}}, "backward": {"rev-vdW-DF2_zero_point_change_to_the_top_eV": -0.01, "rev-vdW-DF2_prefactor_over_the_top_at_300_°C_per_s": "2.9e+12", "log10_rate_constant_per_s": {"rev-vdW-DF2": [6.4, 7.4, 8.2], "r²SCAN+rVV10": [6.1, 7.2, 8.0], "optB88-vdW": [6.4, 7.5, 8.2], "RPBE": [5.7, 6.9, 7.8], "range": [0.7, 0.6, 0.4], "range_without_RPBE": [0.3, 0.3, 0.2]}}}, "in_rev-vdW-DF2": {"apart": {"RuCl3*": "Ru to 2 Al and 2 Ru; Cl to 1 Ru; Cl to 2 Ru (×2)", "RuCl2*": "Ru to 1 Al and 2 Ru; Cl to 1 Ru; Cl to 1 Al and 1 Ru", "Cl*": "Cl to 1 Al and 2 Ru"}, "along_the_path": {"before": {"eV_against_the_top_on_the_structures_mesh": -0.13, "parting_Ru1–Cl3_Å": 2.52, "bonded": "Ru to 2 Al and 2 Ru; Cl to 1 Ru (×2); Cl to 2 Ru"}, "top": {"eV_against_the_top_on_the_structures_mesh": 0.0, "parting_Ru1–Cl3_Å": 3.06, "bonded": "Ru to 2 Al and 2 Ru; Cl to 1 Ru; Cl to 1 Al and 1 Ru; Cl to 2 Ru"}, "after": {"eV_against_the_top_on_the_structures_mesh": -0.3, "parting_Ru1–Cl3_Å": 4.48, "bonded": "Ru to 2 Al and 2 Ru; Cl to 1 Ru; Cl to 1 Al and 2 Ru; Cl to 2 Ru"}}, "at_the_top": {"bonds_to_the_slab_Å": {"Ru1–Al(s)": [2.38, 2.52], "Ru1–Ru(s)": [2.72, 2.77], "Cl2–Ru(s)": [2.39], "Cl3–Ru(s)": [2.43], "Cl3–Al(s)": [2.84], "Cl4–Ru(s)": [2.4, 2.55]}, "own_bonds_Å": {"Ru1–Cl2": 2.32, "Ru1–Cl4": 2.35}, "bader_charge_e": -1.82, "bader_charges_e": {"Ru1": -0.36, "Cl2": -0.45, "Cl3": -0.56, "Cl4": -0.44}, "work_function_eV": {"clean": 4.91, "with_it": 5.11}, "d_band_centre_of_the_bonded_atoms_when_clean_eV": -0.83, "largest_move_of_a_slab_atom_Å": 0.2, "wavenumbers_cm-1": "71i 55 63 86 109 128 177 202 207 221 259 310", "structure_Å": "Ru1 0.00 0.00 1.83; Cl2 -1.13 1.94 2.43; Cl3 -2.57 -1.61 2.22; Cl4 0.97 -2.12 2.09; Al(s) 1.07 1.40 0.04; Al(s) -0.84 -0.99 -0.17; Ru(s) 1.86 -1.04 0.14; Ru(s) -1.56 1.52 0.11; Al(s) -2.39 -3.44 0.07; Ru(s) -3.41 -1.02 0.02; Ru(s) 0.21 -3.43 0.03"}}, "run_times": ["a search for a fragment's poses with the learned potential PET-MAD (68 atoms): 263 s on 16 vCPUs (AMD EPYC).", "a search for a step's saddles with the learned potential PET-MAD (68 atoms): 484 s on 16 vCPUs (AMD EPYC).", "rev-vdW-DF2 search for a saddle and its ends in our DFT code, with the learned potential PET-MAD choosing the steps, 2 runs (68 atoms): 550 to 629 s each on 16 vCPUs (AMD EPYC, Intel Xeon).", "rev-vdW-DF2 relaxation of a slab in our DFT code (64 atoms): 22 s on 16 vCPUs (AMD EPYC).", "rev-vdW-DF2 single point on a slab in our DFT code, with a search for lower electronic states, 3 runs (64 to 68 atoms): 40 to 566 s each on 16 vCPUs (AMD EPYC, Intel Xeon).", "r²SCAN+rVV10 single point on a slab in our DFT code, with a search for lower electronic states, 2 runs (64 to 68 atoms): 60 to 84 s each on 16 vCPUs (AMD EPYC).", "optB88-vdW single point on a slab in our DFT code, with a search for lower electronic states, 2 runs (64 to 68 atoms): 26 to 61 s each on 16 vCPUs (AMD EPYC, Intel Xeon).", "RPBE single point on a slab in our DFT code, with a search for lower electronic states, 2 runs (64 to 68 atoms): 22 to 23 s each on 16 vCPUs (AMD EPYC, Intel Xeon).", "searches for saddles and their ends with a learned potential, and not DFT (68 atoms): 16 s on one shared H100.", "rev-vdW-DF2 force constants of an adsorbate by finite differences in our DFT code (68 atoms): 1,000 s on 16 vCPUs (Intel Xeon)."]}